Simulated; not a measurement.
{"series": "Ru(cyclo[C(CHCH3)CHCHCHCHCH])(CH2CHCHCH2)*, on the clean faces of conductors", "what_changes": "the face", "about": "These values are gathered from the members' own records, and the series may have further members that aren't given here. A pair of members is compared in the methods that have both. The methods disagree on it if two put it in opposite orders, each by more than any stated margin, and it's otherwise too close to tell if one is within that margin. Signs are counted likewise. A percentage is null where the mean size is within the margin. Agreement between methods doesn't show that they're right.", "quantities": [{"quantity": "the energy of Ru(solid) + 12 CH4(g) → Ru(cyclo[C(CHCH3)CHCHCHCHCH])(CH2CHCHCH2)* + 16.5 H2(g), in eV", "methods_and_checks": ["Plane-wave PAW DFT. rev-vdW-DF2 made the structures and vibrations, from starts that learned potentials proposed, and r²SCAN+rVV10, optB88-vdW and RPBE are single points on those structures. optB88-vdW is close kin to rev-vdW-DF2, so their agreement shows little, and RPBE has no dispersion, so it binds large fragments too weakly. A star marks what is adsorbed. Each fragment is alone in its cell on a clean face, where a film that grows is crowded and rough. Energies are electronic, with no zero-point energy unless they say so. Against 9 binding energies of H, O and small molecules on Ru, Rh and Ir, derived from measurements, the mean absolute error was 0.33 eV (29% of the mean size) in rev-vdW-DF2, 0.49 (43%) in r²SCAN+rVV10, 0.33 (29%) in optB88-vdW and 0.29 (25%) in RPBE. In rev-vdW-DF2, all of them were too strong. RPBE's error is mostly that of NH₃ and two alkanes, which it binds too weakly or not at all. In rev-vdW-DF2, 7 differences between them of over 0.2 eV (0.61 on average) were 25% off, and 100% had the right sign. So rev-vdW-DF2 missed our pass mark (0.2 eV and 25%, with differences under 50% off and 85% right in sign). Trends between faces are barely tested. No measured case had a halogen, a precursor or a large ligand, or was on Mo or a compound. In all 26 whole reactions that were checked against tabulated enthalpies (of metal halides, carbonyls and RuO₄), all four methods put the way from the gaseous precursor to the film too far uphill, by a mean 1.6 to 1.9 eV a molecule (47% to 57% of the mean size). Their spread doesn't show this error, and how it's shared among the steps is unknown."], "members": [{"member": "Ru(0001)", "note": "It has a ring that lies on the slab, and holds its Ru by only one carbon, so it's well on the way to splitting.", "rev-vdW-DF2": 9.09, "r²SCAN+rVV10": 10.01, "optB88-vdW": 9.26, "RPBE": 14.03}, {"member": "Ru(10-11)", "note": "It is 0.19 eV higher in rev-vdW-DF2 in the lowest pose found with no bond past the usual limit.", "rev-vdW-DF2": 8.1, "r²SCAN+rVV10": 9.01, "optB88-vdW": 8.2, "RPBE": 12.79}], "agreement": {"margin": 0.05, "all methods but RPBE": {"on_each_member's_sign": {"agree": 2, "disagree": 0}, "on_each_pair's_order": {"agree": 1, "disagree": 0}}, "all methods": {"on_each_member's_sign": {"agree": 2, "disagree": 0}, "on_each_pair's_order": {"agree": 1, "disagree": 0}}, "r²SCAN+rVV10 against rev-vdW-DF2": {"on_each_member's_sign": {"agree": 2, "disagree": 0}, "on_each_pair's_order": {"agree": 1, "disagree": 0}, "mean_difference": 0.915, "mean_absolute_difference_as_percent_of_the_mean_size": 10.6, "mean_absolute_difference_in_changes_between_members_as_percent_of_their_mean_size": 1.0}, "optB88-vdW against rev-vdW-DF2": {"on_each_member's_sign": {"agree": 2, "disagree": 0}, "on_each_pair's_order": {"agree": 1, "disagree": 0}, "mean_difference": 0.135, "mean_absolute_difference_as_percent_of_the_mean_size": 1.6, "mean_absolute_difference_in_changes_between_members_as_percent_of_their_mean_size": 7.1}, "RPBE against rev-vdW-DF2": {"on_each_member's_sign": {"agree": 2, "disagree": 0}, "on_each_pair's_order": {"agree": 1, "disagree": 0}, "mean_difference": 4.81, "mean_absolute_difference_as_percent_of_the_mean_size": 56.0, "mean_absolute_difference_in_changes_between_members_as_percent_of_their_mean_size": 25.3}}}]}